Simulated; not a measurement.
{"formula": "Ni6RhGe", "space_group": "C2/m", "property": "plasma frequency and Fermi velocity", "method": {"name": "r²SCAN", "program": "The DFT code and BoltzTraP2 26.3.1", "known_error": "In our tests on 28 metals, its plasma frequencies missed the measured ones by 13% in the median and were mostly too high, most of all in the magnets Fe and FeSn, at 1.7 and 2.6 times the measured."}, "notes": ["BoltzTraP2 interpolated the bands from 14672 irreducible k-points. The sums over the Fermi surface are at 300 K, without spin–orbit coupling. The plasma frequency is Drude's, unscreened. All electrons are taken to have one mean free path λ, which isn't calculated. Correlations that make electrons heavier are left out.", "These are the figures of the magnetic order that is given, and can change much with that order.", "The remaining notes are on the crystal's structure and ground state.", "r²SCAN can give a metal moments that are too large, or that the real one lacks, and can choose the wrong order."], "caution": "The crystal's structure or ground state is in some doubt; see the notes after the results.", "structure": {"cell": {"a": 7.983, "b": 3.569, "c": 7.059, "beta": 116.29}, "sites": [["Ni", "4i", 0.2477, 0, 0.8707], ["Ni", "4i", 0.2491, 0, 0.3771], ["Ni", "4i", 0.498, 0, 0.2522], ["Rh", "2a", 0, 0, 0], ["Ge", "2c", 0, 0, 0.5]], "relaxed_in": "r²SCAN", "starting_structure": "a calculated one from the Alexandria database"}, "values": {"plasma_frequency_eV": 4.49, "rms_fermi_velocity_1e5_m_per_s": 2.88, "resistivity_times_mean_free_path_1e-16_ohm_m2": 9.66, "lowest_plasma_frequency_eV": 4.11, "highest_plasma_frequency_eV": 4.71, "resistivity_times_mean_free_path_along_best_axis_1e-16_ohm_m2": 8.89, "resistivity_times_mean_free_path_along_worst_axis_1e-16_ohm_m2": 11.4, "spin_polarisation_of_current_percent": 64}, "ground_state": {"method": "r²SCAN", "program": "dft", "energy_above_hull_meV_per_atom": 81, "magnetic_order": "ferromagnetic"}, "notes_on_the_results": {"notes": ["The plasma frequency is 4.71 eV at 7° from [10−1], 4.63 along b and 4.11 at 14° from [101], with a root mean square of 4.49.", "The resistivity times λ is 8.89 × 10⁻¹⁶ Ω m² along a, 9.04 along b and 11.4 normal to the ab plane, with a harmonic mean of 9.66.", "The mean plasma frequency is 4.06 eV for the majority spin and 1.92 eV for the minority spin, which add in squares. In these sums the two spins have 0.22 and 0.83 states per eV and atom, with root-mean-square velocities of 5.73 and 1.38 × 10⁵ m/s. With one relaxation time, the current's spin polarisation is 64%, in favour of the majority spin.", "The remaining notes are on the crystal's structure and ground state.", "The ground state leaves out spin–orbit coupling, which is strong on Rh, and can change or remove the moments, and with them the order and any gap."]}, "run_times": {"this_property": ["r²SCAN single point with band energies, 49 runs (8 atoms, 1,176 k-points, spin-polarised): from 17 s (bands at 242 k-points) to 50 s (bands at 524 k-points) on 16 vCPUs, summing to 28 min.", "BoltzTraP2, band interpolation and Boltzmann transport, 3 runs (8 atoms, 16 bands): from 21 s (242 irreducible k-points) to 35 s (1,769 irreducible k-points) on 4 vCPUs (AMD EPYC), summing to 78 s.", "BoltzTraP2, band interpolation and Boltzmann transport, 2 runs (8 atoms, 16 bands): 95 s (5,201 irreducible k-points) and 12 min (14,672 irreducible k-points) on 32 vCPUs (Intel Xeon).", "Together these used 15 vCPU-hours."]}}